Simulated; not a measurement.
{"formula": "Co2FeF6", "space_group": "P4_2/mnm", "property": "band gap and magnetic moments under pressure", "method": {"name": "r²SCAN+U (U = 2.3 eV on Co and 2.5 eV on Fe), from cells of slightly less and more volume with the shape and atoms relaxed, at 0 K", "program": "dft", "known_error": "In our tests of r²SCAN on nine mostly stiff crystals without moments, the gap's dE/d ln V was on average 1.0 eV from the measured one and its dE/dP 7 meV per GPa, though a soft crystal's error per GPa can be many times that, and those tests say nothing of a magnet's slopes."}, "notes": ["The remaining notes are on the crystal's structure and ground state.", "In our tests on five chlorides and bromides, the gap in r²SCAN with a U was up to 1.5 eV too narrow. We have tested no fluoride, whose gap may be several eV too narrow.", "r²SCAN+U can choose the wrong magnetic order, or give one to a crystal that really has none."], "caution": "Some of these results are doubtful; see the notes after them.", "structure": {"cell": {"a": 4.693, "c": 9.689}, "sites": [["Co", "4e", 0, 0, 0.3332], ["Fe", "2a", 0, 0, 0], ["F", "4f", 0.3043, 0.3043, 0], ["F", "8j", 0.3024, 0.3024, 0.3305]], "relaxed_in": "r²SCAN+U (U = 2.3 eV on Co and 2.5 eV on Fe)", "starting_structure": "a guess, made by putting other elements into another crystal's structure, and relaxing or resizing it with learned potentials"}, "values": {"gap_slope_with_pressure_meV_per_GPa": -7.9, "gap_slope_with_log_volume_eV": 0.9, "least_direct_gap_slope_with_log_volume_eV": 0.88, "log_moment_slope_with_log_volume": 0.06, "hydrostatic_bulk_modulus_GPa": 114}, "ground_state": {"method": "r²SCAN+U", "program": "dft", "energy_above_hull_meV_per_atom": 2, "band_gap_eV": 2.63, "magnetic_order": "antiferromagnetic"}, "notes_on_the_results": {"notes": ["With 2% less and more volume (steps of 0.02 in ln V), and the shape and atoms relaxed, in the same magnetic order, the pressure changes by +2.37 and −2.17 GPa, which is a bulk modulus of 114 GPa. Each 1% of volume changes a by 0.41% and c by 0.18%.", "The r²SCAN+U gap changes by −18 meV when squeezed and by +18 meV when stretched, so dE/d ln V is 0.90 eV and dE/dP is −7.9 meV per GPa.", "The gap stays direct, so the least direct gap has nearly the same slope.", "The integral of the spin density's size, which is 1.08 μB per atom, changes by −0.12% when squeezed and by +0.12% when stretched, so d ln m/d ln V is 0.06.", "A slope of under 1 eV in the volume is within the method's error, so even its sign is unsure."]}, "run_times": {"this_property": ["r²SCAN+U relaxation in a fixed cell, 5 runs (18 atoms, 192 k-points, spin-polarised): from 15 s (1 step) to 32 s (3 steps) on 16 vCPUs, summing to 1.9 min.", "r²SCAN+U single point with band energies, 3 runs (18 atoms, 192 k-points, bands at 42 k-points, spin-polarised): 11 to 17 s each on 16 vCPUs (AMD EPYC), summing to 42 s.", "Together these used 42 vCPU-minutes."]}}